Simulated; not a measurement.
{"formula": "C14H14IN3O2", "space_group": "P-1", "property": "relaxed structure and formation energy", "method": {"name": "r²SCAN+rVV10", "program": "dft", "known_error": "On molecular and organic crystals with hydrogen in our tests, none with a Hubbard U, it put 14 formation energies 0.1 eV per atom below their measured enthalpies, and made volumes 5% too small, on average. Its competing phases and elements may have used any of our builds. Put on one zero, their energies agreed within 0.13 meV per atom in nine of ten, but about one magnetic run in fifty ended in another state."}, "notes": ["The values with spin–orbit coupling rest on a further run, with no atom moved. All the others leave it out.", "The hull is built from a list of measured and predicted phases of these elements, in the same method. Most of those were relaxed by a learned potential and then loosely by DFT, which in a few left the potential's cell as it was.", "The formation energy leaves out zero-point energy, which matters with so much hydrogen.", "The cohesive energy is relative to free atoms, and not to free molecules.", "An organic compound can lie far above the hull and still keep, since its bonds change only over high barriers.", "The groups are judged by their atoms' distances, and leave out bonds to metals.", "A label such as C1 counts that element's sites, in the structure's order.", "The formation energy is relative to graphite, H₂ molecules, O₂ molecules, N₂ molecules and solid I₂.", "Our list of phases has no other structure of this formula, so none was compared.", "In a crystal of molecules, the gap in r²SCAN+rVV10 was typically 35 to 45% narrower than by G₀W₀ in our tests."], "structure": {"cell": {"a": 7.185, "b": 9, "c": 11.978, "alpha": 97.79, "beta": 107.77, "gamma": 102.53}, "sites": [["C", "2i", 0.0166, 0.3489, 0.0773], ["C", "2i", 0.0175, 0.3392, 0.3794], ["C", "2i", 0.0331, 0.7054, 0.8287], ["C", "2i", 0.0609, 0.7451, 0.0368], ["C", "2i", 0.1598, 0.8552, 0.8499], ["C", "2i", 0.1905, 0.8946, 0.0601], ["C", "2i", 0.2373, 0.9477, 0.9656], ["C", "2i", 0.2746, -0.0019, 0.1836], ["C", "2i", 0.3064, 0.8546, 0.3545], ["C", "2i", 0.4328, 0.565, 0.8717], ["C", "2i", 0.4646, 0.5604, 0.6824], ["C", "2i", 0.4655, 0.8009, 0.4191], ["C", "2i", 0.4725, 0.6516, 0.5922], ["C", "2i", 0.4738, 0.7219, 0.5131], ["H", "2i", 0.0197, 0.7016, 0.1087], ["H", "2i", 0.0836, 0.2416, 0.393], ["H", "2i", 0.0971, 0.4362, 0.4564], ["H", "2i", 0.1148, 0.4657, 0.0956], ["H", "2i", 0.1437, 0.6975, 0.6324], ["H", "2i", 0.1549, 0.032, 0.2104], ["H", "2i", 0.2029, 0.9003, 0.7795], ["H", "2i", 0.2904, 0.471, 0.8363], ["H", "2i", 0.3375, 0.0637, 0.982], ["H", "2i", 0.3309, 0.4581, 0.645], ["H", "2i", 0.386, 0.1041, 0.1875], ["H", "2i", 0.4002, 0.4834, 0.2931], ["H", "2i", 0.4307, 0.645, 0.948], ["H", "2i", 0.4395, 0.4858, 0.0993], ["O", "2i", 0.0472, 0.3966, 0.2791], ["O", "2i", 0.4537, 0.6533, 0.7849], ["N", "2i", 0.3754, 0.9222, 0.2755], ["N", "2i", 0.3809, 0.1615, 0.6259], ["N", "2i", 0.4364, 0.0891, 0.7122], ["I", "2i", 0.0252, 0.8414, 0.3699]], "relaxed_in": "r²SCAN+rVV10", "before_relaxation": {"source": "a measured one from the Crystallography Open Database", "space_group": "P-1", "cell": {"a": 7.235, "b": 9.171, "c": 12.076, "alpha": 97.58, "beta": 106.76, "gamma": 103.04}, "sites": [["C", "2i", 0.0082, 0.3398, 0.0688], ["C", "2i", 0.0147, 0.3304, 0.3701], ["C", "2i", 0.0382, 0.7154, 0.8373], ["C", "2i", 0.0705, 0.751, 0.044], ["C", "2i", 0.1616, 0.8622, 0.8572], ["C", "2i", 0.1969, 0.8982, 0.0657], ["C", "2i", 0.2399, 0.9521, 0.9712], ["C", "2i", 0.2817, 0.0006, 0.1877], ["C", "2i", 0.3071, 0.8565, 0.3568], ["C", "2i", 0.4318, 0.56, 0.8666], ["C", "2i", 0.4607, 0.5584, 0.6776], ["C", "2i", 0.4619, 0.8032, 0.419], ["C", "2i", 0.4669, 0.6517, 0.5883], ["C", "2i", 0.4674, 0.7221, 0.5124], ["H", "2i", 0.0379, 0.7126, 0.1074], ["H", "2i", 0.0721, 0.244, 0.3805], ["H", "2i", 0.0805, 0.4126, 0.441], ["H", "2i", 0.094, 0.4401, 0.0824], ["H", "2i", 0.1297, 0.7034, 0.6423], ["H", "2i", 0.1719, 0.0326, 0.2084], ["H", "2i", 0.1927, 0.9011, 0.7936], ["H", "2i", 0.3032, 0.4804, 0.8345], ["H", "2i", 0.3248, 0.0527, 0.9846], ["H", "2i", 0.3403, 0.469, 0.646], ["H", "2i", 0.3813, 0.0939, 0.1868], ["H", "2i", 0.4188, 0.4798, 0.3026], ["H", "2i", 0.4347, 0.6265, 0.938], ["H", "2i", 0.4581, 0.4879, 0.1135], ["O", "2i", 0.0454, 0.3858, 0.2694], ["O", "2i", 0.4544, 0.6486, 0.7808], ["N", "2i", 0.3782, 0.9247, 0.2785], ["N", "2i", 0.3825, 0.1592, 0.6244], ["N", "2i", 0.4346, 0.0855, 0.7098], ["I", "2i", 0.0271, 0.8434, 0.3716]]}}, "values": {"formation_energy_eV_per_atom": 0.0, "energy_above_hull_meV_per_atom": 366, "cohesive_energy_eV_per_atom": 4.77, "band_gap_eV": 3.43, "gap_is_direct": false, "least_direct_gap_eV": 3.49, "density_g_per_cm3": 1.81, "volume_Å3_per_atom": 10.34, "magnetic_order": "none", "formation_energy_with_spin_orbit_eV_per_atom": 0.001, "band_gap_with_spin_orbit_eV": 3.43, "least_direct_gap_with_spin_orbit_eV": 3.49, "covalent_groups_of_non_metals_per_formula_unit": {"C14H14IN3O2": 1}, "dimensions_of_bonding": 0, "is_polar": false, "nearest_neighbours_Å": {"C–H": 1.08, "C–C": 1.21, "N–N": 1.3, "C–N": 1.35, "C–O": 1.36, "C–I": 2.06}, "neighbours": {"C1, C4, C5 and C7": "1 H at 1.08 to 1.09 Å and 2 C at 1.38 to 1.40 Å (C–C–C 119 to 122°)", "C2 and C10": "3 H at 1.09 to 1.10 Å and 1 O at 1.42 to 1.43 Å", "C3": "1 O at 1.36 Å and 2 C at 1.39 and 1.40 Å", "C6": "3 C (1 at 1.39, 1 at 1.40 and 1 at 1.50 Å)", "C8": "2 H at 1.09 Å (108° apart), 1 N at 1.46 Å and 1 C at 1.50 Å (N–C–C 113°)", "C9": "1 N at 1.35 Å, 1 C at 1.39 Å (N–C–C 105°) and 1 I at 2.06 Å", "C11": "2 H at 1.10 Å (107° apart), 1 O at 1.42 Å and 1 C at 1.45 Å (O–C–C 110°)", "C12": "1 N at 1.37 Å and 2 C at 1.39 and 1.40 Å", "C13 and C14": "2 C (1 at 1.21 and 1 at 1.40 to 1.45 Å) (177° apart)", "H1, H2, H3, H4, H5, H6, H7, H8, H9, H10, H11, H12, H13 and H14": "1 C at 1.08 to 1.10 Å", "O1 and O2": "2 C at 1.36 to 1.43 Å (111 to 117° apart)", "N1": "1 N at 1.34 Å and 2 C at 1.35 and 1.46 Å", "N2": "1 N at 1.30 Å and 1 C at 1.37 Å (N–N–C 109°)", "N3": "2 N at 1.30 and 1.34 Å (108° apart)", "I": "1 C at 2.06 Å"}, "lowest_mixture_of_other_formulas": [{"formula": "NH3·H2O", "space_group": "Pbca", "share_of_atoms": 0.412, "formation_energy_eV_per_atom": -0.675}, {"formula": "C", "share_of_atoms": 0.412}, {"formula": "NH4I", "space_group": "P4/nmm", "share_of_atoms": 0.176, "formation_energy_eV_per_atom": -0.499, "structure_is_from": "the Materials Project"}], "energy_above_that_mixture_meV_per_atom": 366}, "measured": ["Measured at 100 K: a = 7.235 Å, b = 9.171 Å, c = 12.076 Å, α = 97.58°, β = 106.76° and γ = 103.04° (Danilkina et al., The Journal of organic chemistry, 2020; COD 4038527). The relaxed volume is 3.8% smaller. In the measured cell, the relaxed fractional coordinates put every atom but H within 0.14 Å of its measured place, and every H within 0.26 Å. A measured place of H is often rough, above all where it was found with X-rays, which hardly see H and put it too near the atom that it is bonded to."], "notes_on_the_results": {"notes": ["DFT reaches this structure both by itself and after a learned potential has taken the relaxation's first steps. No distortion of lower symmetry was looked for, except any that an order of spins or orbitals brings, so the crystal may be unstable against one.", "The strongest bonds, judged by their lengths, form separate C₁₄H₁₄O₂N₃I groups, and the shortest contact between those is H–O at 2.16 Å. Between atoms other than H it is N–I at 2.93 Å.", "No moments survive from a start with parallel spins.", "The band gap is indirect, from the zone-boundary point k = (0, 0, 0.5) to the zone-boundary point k = (0.5, 0, −0.5). The least direct gap lies at the zone-boundary point k = (0.5, 0, 0). Here k is in the reciprocal axes of the conventional cell."]}, "run_times": {"relaxation_and_ground_state": ["The learned potential PET-MAD, first guess at the structure, which DFT may not use (68 atoms): 34 s on 4 vCPUs (Intel Xeon).", "r²SCAN+rVV10 single point, 3 runs (68 atoms): from 9 s (12 k-points) to 46 s (18 k-points, spin-polarised) on 16 vCPUs, summing to 92 s.", "r²SCAN+rVV10 relaxation, 4 runs (68 atoms): from 19 s (18 k-points, 2 steps) to 62 s (72 k-points, 2 steps) on 16 vCPUs, summing to 2.9 min.", "r²SCAN+rVV10 single point with band energies, 2 runs (68 atoms, 18 k-points): 19 s (bands at 52 k-points) and 68 s (bands at 68 k-points) on 16 vCPUs.", "r²SCAN+rVV10+SOC single point with band energies (68 atoms, 12 k-points, bands at 11 k-points): 58 s on 16 vCPUs (Intel Xeon).", "Together these used 1.9 vCPU-hours."]}}